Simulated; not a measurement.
{"formula": "Mg2Ni2Zn", "space_group": "P4/mbm", "property": "optical response and colour of a metal", "method": {"name": "r²SCAN", "program": "dft", "known_error": "In our tests on 21 metals, its reflectance near 633 nm missed the measured one by 4 percentage points in the median, but by 19 to 28 in copper, TiN and AuAl₂, and in an earlier test by 38 in VN."}, "notes": ["The spectrum is that of independent particles, without local fields or spin–orbit coupling. The free electrons' damping isn't calculated, but taken as 0.1 eV. The transitions between bands are smeared by 0.1 eV, and their lifetimes, which would smooth peaks and dips, are left out.", "A reflectance is a flat surface's at normal incidence, and the colour is that of its mirror reflection in daylight. They and ε are means over polarisations. The film is free-standing and has that mean ε, and the sunlight is AM1.5G. The sphere is far smaller than the wavelength, and a value for a range is a mean over photon energy. The dip is the lowest clear local minimum from 390 to 750 nm, and its place is only rough.", "The lowest plasmon is taken as the first energy at which ε₁ rises through zero with an ε₂ under 2, or under 5 if that zero is sharp. The strongest peak of energy loss can lie far higher. Over 8 eV ε₁ often grazes zero, so the plasmon can be many eV wide, and another zero could have counted. Its energy hasn't been tested against measurement."], "values": {"unscreened_plasma_energy_of_free_electrons_eV": 5.17, "least_unscreened_plasma_energy_over_polarisations_eV": 4.49, "polarisation_of_plasmon_and_onset": "along c", "lowest_plasmon_eV": 12.99, "interband_onset_eV": null, "reflectance_percent": {"450 nm": 48, "550 nm": 58, "633 nm": 57, "650 nm": 57}, "permittivity_at_633_nm": {"ε1": -0.5, "ε2": 17}, "dip_in_reflectance": {"wavelength_nm": 440, "reflectance_percent": 48}, "interband_ε2": {"0.5 eV": 22, "0.75 eV": 17, "1 eV": 25, "1.25 eV": 23, "1.5 eV": 18, "2 eV": 17, "3 eV": 17, "5 eV": 3.8}, "plasmonic_quality_−ε1/ε2_at_633_nm": 0.03, "colour_CIELAB": {"L*": 80, "a*": -3, "b*": 8, "C*": 8}, "sunlight_absorbed_by_an_opaque_piece_percent": 38, "daylight_through_a_10_nm_film_percent": 24, "width_of_hyperbolic_range_eV": 0.0, "absorption_of_a_small_sphere_in_water_um2_per_um3": {"400 to 700 nm": 17, "700 to 1350 nm": 5.4}, "mean_interband_ε2_from_800_to_2500_nm": 21}, "structure": {"cell": {"a": 6.086, "c": 3.993}, "sites": [["Mg", "4g", 0.1695, 0.6695, 0], ["Ni", "4h", 0.3666, 0.8666, 0.5], ["Zn", "2b", 0, 0, 0.5]], "relaxed_in": "r²SCAN", "starting_structure": "a calculated one from the Alexandria database"}, "ground_state": {"method": "r²SCAN", "program": "dft", "energy_above_hull_meV_per_atom": 73, "magnetic_order": "none"}, "notes_on_the_results": {"notes": ["The free electrons' plasma energy is 5.17 eV (4.5 across c and 6.3 along c). The plasmon is given for light polarised along c, where the crystal conducts best. That polarisation's ε₁ first rises through zero at 2.72 eV, but with an ε₂ of 7.2 that is too damped to count as a plasmon. The lowest zero that is sharp, or has little loss, is the plasmon at 12.99 eV.", "Up to 8 eV, the mean ε₂ of the transitions between bands has local peaks of 25 at 1.1 eV and 18 at 3.2 eV. For light polarised along c, the ε₂ of the transitions between bands is already over 1 at 0.3 eV, the lowest energy that is looked at, so no onset is given. A clear window, in which it stays under 1 just above the plasmon, is looked for only where the plasmon lies under 5 eV.", "At 633 nm, by axis, ε is 4.3 + 21i across c and −10 + 10i along c. Depending on the polarisation, it reflects 51% across c and 68% along c, a contrast of 17 points.", "Between 0.5 and 5 eV, a small sphere of it in water absorbs with its most prominent peak at 2.57 eV, where its cross-section for each volume is 23 μm² per μm³ and ε is −2.0 + 6.5i for the polarisation that absorbs most. By 5 eV that cross-section has risen further, to 116. The sphere's plasmon needs ε₁ near −3.5 and a small ε₂.", "From 1.51 eV to 2.27 eV, ε₁ is negative for one polarisation and positive for another, and that is the widest of several such stretches. But to count as hyperbolic it has to be larger in size than ε₂ in both, and no such range is 0.05 eV wide. Within that stretch it comes nearest at 2.00 eV, where ε is 4.8 + 21i across c and −9.7 + 9.6i along c."]}, "run_times": {"this_property": ["r²SCAN single point with independent-particle optics (10 atoms, 400 k-points, 200-point k-mesh for the optics, 136 bands, k·p interpolation between the k-points): 44 s on 4 vCPUs (AMD EPYC)."]}}